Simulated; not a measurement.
{"material": "amorphous Si₉₂Mg₈ oxynitride with 17% N", "nominal_atomic_percent": {"Mg": 2.89, "N": 10.86, "O": 53.03, "Si": 33.22}, "how_its_cells_were_made": "The learned potential PET-MAD-S 1.6 cooled 6 melts of about 101 atoms (starting temperature 4100 to 4500 K) at 90 to 98 K/ps, with its pressure corrected to DFT's, to 45% of their starting temperature, and then to 300 K in a few ps. VASP, in r²SCAN+rVV10 without spin, then relaxed each glass's atoms and volume at 0 K. Springs kept the hot anions from pairing. So fast a quench leaves more disorder than a real glass has, and the composition may really crystallise or unmix.", "cell": "Number 5 of 6. One cell's values scatter about the glass's.", "atoms_in_the_cell": {"Mg": 3, "N": 10, "O": 52, "Si": 32}, "structure": {"method": "A learned potential's quench, last relaxed in r²SCAN+rVV10 by our DFT code.", "cubic_cell_side_angstrom": 11.047, "positions_angstrom": {"Mg": [[10.97, 10.19, 7.72], [2.72, 1.41, 0.67], [3.59, 8.46, 2.91]], "N": [[1.92, 8.32, 10.26], [2.92, 7.04, 5.64], [10.33, 7.08, 2.83], [9.03, 4.8, 3.81], [2.8, 5.27, 10.73], [7.81, 5.35, 6.17], [7.04, 0.98, 6.96], [1.11, 9.27, 6.32], [3.79, 8.65, 7.27], [10.81, 10.27, 9.83]], "O": [[7.06, 4.65, 1.97], [9.45, 4.98, 1.18], [8.37, 0.58, 9.37], [8.67, 0.9, 4.92], [4.51, 9.61, 1.34], [6.33, 8.99, 8.26], [5.78, 7.13, 6.13], [0.15, 9.18, 1.27], [4.42, 9.13, 9.96], [5.88, 2.23, 9.05], [4.72, 2.18, 6.76], [9.84, 0.94, 7.27], [4.85, 0.89, 0.06], [5.77, 5.37, 4.22], [1.94, 2.62, 10.51], [4.57, 5.33, 1.89], [1.67, 8.64, 3.47], [8.61, 2.49, 2.24], [3.28, 3.52, 8.49], [4.18, 0.81, 2.44], [2.16, 11.02, 4.4], [7.14, 2.23, 0.22], [3.15, 7.62, 1.11], [4.75, 11.04, 8.23], [3.68, 4.45, 6.13], [10.69, 9.69, 3.93], [9.69, 3.16, 5.89], [2.52, 4.97, 3.9], [2.86, 3.38, 1.81], [0.28, 0.99, 5.29], [8.32, 9.16, 10.06], [0.61, 4.63, 2.28], [2.28, 10.45, 0.32], [3.44, 2.11, 4.5], [1.16, 5.06, 6.2], [8.36, 7.35, 7.97], [0.55, 6.51, 0.53], [7.7, 7.14, 4.14], [4.79, 3.48, 0.05], [1.2, 2.57, 3.72], [6.73, 0.29, 1.85], [5.9, 0.91, 4.45], [8.73, 9.83, 7.56], [2.08, 2.21, 6.45], [10.1, 5.54, 7.71], [4.64, 8.76, 4.43], [0.98, 4.61, 8.89], [9.81, 6.95, 5.57], [9.02, 0.26, 0.73], [1.33, 7.05, 7.86], [7.23, 3.02, 5.04], [5.37, 3.04, 3.0]], "Si": [[8.56, 4.15, 2.27], [9.25, 6.55, 4.07], [2.21, 3.92, 9.66], [7.88, 8.77, 8.53], [6.72, 6.28, 5.16], [7.92, 1.32, 1.3], [1.8, 3.85, 3.0], [3.38, 3.07, 6.93], [7.17, 1.42, 5.3], [4.72, 1.74, 3.69], [5.19, 0.03, 1.43], [4.41, 7.95, 5.77], [9.21, 10.56, 10.33], [8.39, 0.39, 7.78], [5.7, 4.6, 2.81], [4.76, 9.42, 8.41], [9.94, 1.56, 5.73], [0.66, 5.57, 7.65], [2.07, 6.82, 0.03], [2.17, 8.06, 6.86], [3.74, 4.43, 0.84], [1.13, 9.79, 4.72], [0.87, 9.54, 10.87], [3.33, 9.06, 0.1], [0.12, 8.61, 2.79], [8.47, 4.05, 5.26], [10.75, 5.8, 1.69], [2.58, 5.41, 5.46], [5.68, 2.25, 10.61], [1.87, 1.56, 4.9], [9.01, 6.35, 6.89], [5.56, 1.3, 7.78]]}}, "density": {"method": "The volume that VASP's r²SCAN+rVV10 gave after the learned potential's quench.", "known_error": "It was 4% from the measured density (root mean square) in 45 oxide glasses and dense films.", "g_per_cm3": 2.39}, "thermal_conductivity": {"method": "Calculated by the harmonic theory of Allen and Feldman, in r²SCAN+rVV10 without spin, by our plane-wave PAW DFT code. That relaxed the cell's atoms again at its volume, to 0.003 eV/Å, and found its force constants by perturbation theory, at 500 eV and Γ. They were interpolated to 4×4×4 wavevectors, with the long-ranged forces of the Born charges. A mode's diffusivity sums its couplings to the others by the heat flux, and we gave that sum's delta function a Gaussian's standard deviation of 1.6 meV, which is four spacings of the lower half of the modes. The modes have Bose–Einstein statistics, and the structure is frozen at every temperature. Anharmonicity, the long free paths of sound waves, any electrons' heat and a film's interfaces are left out.", "known_error": "It usually reads low, and it failed its check on films. For about 55 bulk oxide glasses at room temperature, it gave a median 0.8 of the measured value, and 0.65 to 1.1 for eight in ten. About a quarter of those were measured as diffusivities, which we multiplied by our own heat capacities. For 19 oxide and nitride films the median was 0.8 too, but that range was 0.5 to 1.6, and it predicted the changes between one laboratory's films no better than assuming none. In–Zn and In–Ga–Zn oxides read 0.45 to 0.75, and no oxide of Hf or Zr could be checked. Other temperatures are nearly unchecked, and the cold values can be much lower still, as Si₃N₄'s was at 100 K.", "at_300_k_w_per_m_k": 0.891, "along_x_y_and_z_at_300_k_w_per_m_k": [0.947, 0.841, 0.884], "by_temperature_w_per_m_k": {"100 K": 0.402, "150 K": 0.586, "200 K": 0.718, "250 K": 0.816, "300 K": 0.891, "400 K": 0.995, "500 K": 1.06, "600 K": 1.1}}, "dielectric_response": {"method": "Perturbation theory in r²SCAN+rVV10 by our DFT code, on a shifted 2×2×2 mesh, with the ions' part from the harmonic modes at Γ. One soft mode can dominate that part in a cell.", "known_error": "These weren't themselves checked against measurements. In 356 oxide cells both constants were a median 2% above those of a method in VASP, whose static constant erred by about 25% against measured oxides. That one was 1.6 to 1.8 times too high for five of nine films with much La or Zr, and only 0.4 to 0.6 of the four highest measured constants, those of Nb₂O₅, SrTa₂O₆, LaLuO₃ and a bismuth borate.", "electronic_dielectric_constant": 2.41, "static_dielectric_constant": 4.77, "mean_born_charges_e": {"Mg": 2.06, "N": -1.99, "O": -1.67, "Si": 3.14}}, "run_times": ["r²SCAN+rVV10 relaxation, perturbation theory with a field and Allen–Feldman sums in our DFT code (97 atoms): 365 s on 16 vCPUs (AMD EPYC)."]}